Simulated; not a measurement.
{"title": "The residual resistivity of Ir (fcc) with Sn on sites of Ir, 2.9 for each 100 of all its sites", "composition, at.%": {"Ir": 97.1, "Sn": 2.9}, "the perfect crystal": "Ir (fcc), Fm-3m (225)", "series": ["The residual resistivity of Ir (fcc) with Sn on sites of Ir", "The residual resistivity of Ir (fcc) with defects, about 3 for each 100 of all the crystal's sites", "The residual resistivity of metals with Sn on sites of the host, about 3 for each 100 of all the crystal's sites"], "method": "The Kubo–Greenwood formula, summed by our own script on the levels and velocities of plane-wave PAW DFT in VASP 6.6.1, in r²SCAN, PBEsol and LDA, all on structures that PBEsol relaxed at 400 eV on 2×2×2 k-points. Each method has one self-consistent run on each cell, on 8 other inequivalent k-points, at 400 eV, with a Gaussian smearing of 0.1 eV and the PBE PAW datasets Sn and Ir. The runs have no spin, and no moments were tried. A periodic cell conducts perfectly by itself, so each one's conductivity, as a mean over directions, was summed with an added scattering rate η of 0.1 to 0.5 eV (a Lorentzian's half width), and fitted to 1/(ρ + aη) + cη. The result is the cells' mean ρ, and the extrapolation is our own. The atoms are at rest, so it leaves out phonons, as well as grain boundaries, surfaces, spin–orbit coupling and localisation beyond the cell.", "structures found by": "Three supercells of different shapes each had 208 Ir sites. In each, 6 random Ir atoms were replaced by Sn. Each cell was shaken and relaxed on the learned potential PET-MAD, and PBEsol then relaxed its atoms and its cell. The disorder is frozen in, and wasn't annealed. We didn't calculate whether the crystal would hold so much, or would hold it in this form, so a real film may instead have other defects, clusters or a second phase.", "our tests": "We compared about 680 of our results with about 3 defects for each 100 sites, in PBEsol, with the dilute limit by another method and program, which they needn't match exactly. In hosts with ample carriers, about 530 defects with no spin gave a median of 0.99 times that limit, with four fifths between 0.78 and 1.22 times, and all between 0.3 and 2.5. Another 70 weak scatterers, whose limit is under 5 µΩ·cm, gave 0.8 to 2.3 times, and 34 that were run with spin 0.2 to 1.9. In semimetals and other hosts with few carriers, 46 gave 0.1 to 3.3 times. That leaves out the cases that we call unresolved and ten whose guests lay in another place, and no larger amount was compared. The functionals share these errors, so their spread is no bound on them.", "lab check": "This method narrowly passed its lab check on crystals. r²SCAN (or PBEsol, for three with moments) was off by a factor of 1.32 on average, where our limit for passing is 1.35, against the measured residual resistivities of 21 crystals with 2 to 26% of vacancies or solutes. It gave 0.6 to 1.3 times the measured value, but 3.5 times for one nitride whose perfect crystal is unstable. It put in the right order all ten pairs that differ only in amount, and whose measured values differ by over 20%. None had interstitials or exchanged atoms, and none was of NiAl, TiN, Ru, Mo, Rh or Ir.", "results": {"r²SCAN": {"the residual resistivity, in µΩ·cm": 12.3, "the same from each cell alone, µΩ·cm": [11.3, 13.5, 12.1], "the same from η of 0.2 to 0.6 eV, µΩ·cm": 12.9, "the same for the perfect crystal, which should give zero, µΩ·cm": 0.1, "states at the Fermi level, per eV and atom": 0.85, "the perfect crystal's states there": 0.81}, "PBEsol": {"the residual resistivity, in µΩ·cm": 12.6, "the same from each cell alone, µΩ·cm": [11.7, 13.4, 12.8], "the same from η of 0.2 to 0.6 eV, µΩ·cm": 13.3, "the same for the perfect crystal, which should give zero, µΩ·cm": 0.1, "states at the Fermi level, per eV and atom": 0.88, "the perfect crystal's states there": 0.84}, "LDA": {"the residual resistivity, in µΩ·cm": 12.4, "the same from each cell alone, µΩ·cm": [11.5, 13.3, 12.5], "the same from η of 0.2 to 0.6 eV, µΩ·cm": 13.1, "the same for the perfect crystal, which should give zero, µΩ·cm": 0.1, "states at the Fermi level, per eV and atom": 0.88, "the perfect crystal's states there": 0.84}}, "the methods' range, as % of their mean": 2, "the resistivity over the number of defects for each 100 of all the sites, µΩ·cm": {"r²SCAN": 4.3, "PBEsol": 4.4, "LDA": 4.3}, "each element's rough share of the states at the Fermi level within the atoms' spheres, in r²SCAN, %": {"Ir": 99, "Sn": 1}, "the relaxed cells, in PBEsol": {"density, g/cm³": 22.2, "the perfect crystal's density, g/cm³": 22.6, "swelling over the perfect crystal with as many sites, % by volume (unsure by 0.5 points or more)": 1.0, "the largest principal strain of any cell against the perfect crystal, at equal volumes, % (unsure by up to 2 points)": 0.1, "rms move of the atoms from their sites, Å": 0.03, "shortest and typical distance from an atom of the first element to the nearest of the second, Å": {"Sn–Sn": [2.91, 4.53], "Sn–Ir": [2.68, 2.73], "Ir–Ir": [2.64, 2.69]}}, "the first cell": {"vectors, Å": [[3.85, -9.62, 9.62], [3.847, -7.699, -11.545], [13.458, 5.768, 0.002]], "atoms, Å": [["Sn", 15.37, -0.01, -3.86], ["Sn", 11.54, -7.69, 7.68], ["Sn", 3.85, -2.0, -1.99], ["Sn", 11.53, 1.92, 1.94], ["Sn", 3.85, 0.15, 0.0], ["Sn", 3.85, -2.0, 1.99], ["Ir", 17.33, -3.83, -9.6], ["Ir", 17.34, -5.8, -7.65], ["Ir", 17.31, -7.7, -5.77], ["Ir", 15.39, -11.54, -3.85], ["Ir", 17.31, -9.62, -3.84], ["Ir", 19.23, -7.71, -3.84], ["Ir", 15.4, -13.41, -1.89], ["Ir", 17.31, -11.54, -1.92], ["Ir", 19.23, -9.62, -1.92], ["Ir", 11.56, -5.76, -9.62], ["Ir", 13.43, -3.81, -9.61], ["Ir", 15.39, -1.93, -9.62], ["Ir", 9.65, -9.63, -7.64], ["Ir", 11.55, -7.7, -7.68], ["Ir", 13.43, -5.78, -7.66], ["Ir", 15.39, -3.84, -7.68], ["Ir", 9.62, -11.55, -5.77], ["Ir", 11.56, -9.62, -5.75], ["Ir", 13.46, -7.7, -5.77], ["Ir", 15.38, -5.78, -5.77], ["Ir", 17.29, -3.86, -5.75], ["Ir", 9.62, -13.46, -3.85], ["Ir", 11.53, -11.53, -3.84], ["Ir", 13.46, -9.62, -3.85], ["Ir", 15.38, -7.7, -3.85], ["Ir", 17.3, -5.78, -3.84], ["Ir", 9.57, -15.33, -1.93], ["Ir", 11.54, -13.46, -1.92], ["Ir", 13.46, -11.54, -1.92], ["Ir", 15.39, -9.62, -1.93], ["Ir", 17.31, -7.7, -1.92], ["Ir", 15.38, -11.51, 0.02], ["Ir", 17.32, -9.62, 0.0], ["Ir", 19.23, -7.7, 0.01], ["Ir", 5.74, -7.67, -9.6], ["Ir", 7.68, -5.73, -9.55], ["Ir", 9.62, -3.84, -9.61], ["Ir", 5.73, -9.63, -7.65], ["Ir", 7.7, -7.67, -7.66], ["Ir", 9.63, -5.77, -7.69], ["Ir", 11.54, -3.84, -7.69], ["Ir", 13.46, -1.92, -7.69], ["Ir", 15.38, 0.0, -7.69], ["Ir", 5.78, -11.56, -5.75], ["Ir", 7.7, -9.62, -5.77], ["Ir", 9.61, -7.7, -5.76], ["Ir", 11.53, -5.78, -5.75], ["Ir", 13.46, -3.86, -5.77], ["Ir", 15.38, -1.94, -5.78], ["Ir", 7.69, -11.54, -3.85], ["Ir", 9.62, -9.63, -3.85], ["Ir", 11.54, -7.7, -3.84], ["Ir", 13.46, -5.78, -3.85], ["Ir", 15.38, -3.85, -3.85], ["Ir", 7.68, -13.44, -1.92], ["Ir", 9.62, -11.54, -1.92], ["Ir", 11.54, -9.62, -1.92], ["Ir", 13.46, -7.7, -1.92], ["Ir", 15.38, -5.78, -1.92], ["Ir", 17.31, -3.86, -1.92], ["Ir", 7.68, -15.37, 0.0], ["Ir", 9.62, -13.46, 0.0], ["Ir", 11.54, -11.54, 0.0], ["Ir", 13.47, -9.62, 0.0], ["Ir", 15.38, -7.7, -0.01], ["Ir", 17.31, -5.78, -0.01], ["Ir", 13.47, -11.54, 1.93], ["Ir", 15.37, -9.62, 1.91], ["Ir", 17.3, -7.7, 1.92], ["Ir", 3.84, -7.69, -7.68], ["Ir", 5.79, -5.77, -7.71], ["Ir", 7.7, -3.83, -7.68], ["Ir", 5.77, -7.71, -5.77], ["Ir", 7.69, -5.77, -5.76], ["Ir", 9.62, -3.85, -5.77], ["Ir", 11.54, -1.93, -5.77], ["Ir", 13.42, 0.0, -5.8], ["Ir", 5.78, -9.64, -3.84], ["Ir", 7.69, -7.71, -3.85], ["Ir", 9.63, -5.78, -3.85], ["Ir", 11.52, -3.87, -3.84], ["Ir", 13.43, -1.97, -3.85], ["Ir", 5.77, -11.55, -1.92], ["Ir", 7.7, -9.62, -1.92], ["Ir", 9.61, -7.7, -1.92], ["Ir", 11.54, -5.79, -1.92], ["Ir", 13.46, -3.86, -1.92], ["Ir", 15.37, -1.97, -1.89], ["Ir", 7.7, -11.54, 0.0], ["Ir", 9.62, -9.63, 0.0], ["Ir", 11.54, -7.7, 0.0], ["Ir", 13.46, -5.78, 0.0], ["Ir", 15.38, -3.88, 0.01], ["Ir", 7.7, -13.47, 1.92], ["Ir", 9.62, -11.54, 1.92], ["Ir", 11.54, -9.62, 1.92], ["Ir", 13.46, -7.7, 1.92], ["Ir", 15.39, -5.77, 1.92], ["Ir", 17.3, -3.85, 1.92], ["Ir", 13.47, -9.62, 3.84], ["Ir", 15.39, -7.7, 3.83], ["Ir", 17.29, -5.78, 3.83], ["Ir", 3.89, -5.79, -5.82], ["Ir", 5.77, -3.85, -5.78], ["Ir", 7.71, -1.94, -5.81], ["Ir", 3.88, -7.73, -3.84], ["Ir", 5.77, -5.78, -3.86], ["Ir", 7.7, -3.86, -3.86], ["Ir", 9.61, -1.94, -3.85], ["Ir", 11.54, -0.01, -3.85], ["Ir", 13.41, 1.95, -3.86], ["Ir", 5.78, -7.71, -1.92], ["Ir", 7.71, -5.8, -1.93], ["Ir", 9.61, -3.86, -1.92], ["Ir", 11.54, -1.96, -1.93], ["Ir", 13.41, -0.03, -1.89], ["Ir", 5.77, -9.63, 0.0], ["Ir", 7.7, -7.71, 0.0], ["Ir", 9.62, -5.78, 0.0], ["Ir", 11.53, -3.86, 0.0], ["Ir", 13.45, -1.95, 0.0], ["Ir", 15.37, -0.02, 0.0], ["Ir", 5.77, -11.53, 1.91], ["Ir", 7.7, -9.62, 1.92], ["Ir", 9.62, -7.69, 1.92], ["Ir", 11.54, -5.78, 1.92], ["Ir", 13.46, -3.86, 1.93], ["Ir", 15.39, -1.95, 1.92], ["Ir", 7.7, -11.54, 3.84], ["Ir", 9.62, -9.62, 3.84], ["Ir", 11.54, -7.69, 3.85], ["Ir", 13.46, -5.77, 3.84], ["Ir", 15.38, -3.85, 3.85], ["Ir", 13.5, -7.7, 5.74], ["Ir", 15.38, -5.75, 5.78], ["Ir", 17.3, -3.85, 5.75], ["Ir", 5.77, -13.44, 3.8], ["Ir", 3.88, -3.87, -3.9], ["Ir", 5.82, -1.93, -3.9], ["Ir", 7.71, -0.03, -3.91], ["Ir", 3.88, -5.79, -1.91], ["Ir", 5.82, -3.89, -1.93], ["Ir", 7.7, -1.92, -1.94], ["Ir", 9.64, -0.04, -1.93], ["Ir", 11.52, 1.92, -1.92], ["Ir", 13.45, 3.84, -1.93], ["Ir", 3.85, -7.7, 0.0], ["Ir", 5.79, -5.79, 0.01], ["Ir", 7.71, -3.87, 0.0], ["Ir", 9.6, -1.94, 0.0], ["Ir", 11.52, -0.04, -0.01], ["Ir", 13.46, 1.9, -0.02], ["Ir", 5.77, -7.71, 1.93], ["Ir", 7.71, -5.8, 1.92], ["Ir", 9.62, -3.86, 1.92], ["Ir", 11.54, -1.93, 1.93], ["Ir", 13.48, -0.06, 1.93], ["Ir", 5.77, -9.62, 3.84], ["Ir", 7.68, -7.69, 3.82], ["Ir", 9.62, -5.77, 3.84], ["Ir", 11.54, -3.84, 3.84], ["Ir", 13.46, -1.93, 3.85], ["Ir", 15.38, -0.02, 3.86], ["Ir", 5.73, -11.56, 5.72], ["Ir", 7.69, -9.59, 5.73], ["Ir", 9.59, -7.69, 5.73], ["Ir", 11.54, -5.74, 5.74], ["Ir", 13.47, -3.85, 5.77], ["Ir", 15.38, -1.93, 5.77], ["Ir", 13.49, -5.73, 7.7], ["Ir", 15.4, -3.82, 7.69], ["Ir", 1.88, -3.87, -1.9], ["Ir", 5.78, -0.02, -1.96], ["Ir", 3.84, -3.93, 0.0], ["Ir", 5.82, -1.94, 0.0], ["Ir", 7.68, -0.03, 0.03], ["Ir", 9.61, 1.93, 0.0], ["Ir", 11.55, 3.89, -0.03], ["Ir", 3.84, -5.79, 1.94], ["Ir", 5.81, -3.89, 1.93], ["Ir", 7.68, -1.96, 1.95], ["Ir", 9.58, -0.04, 1.93], ["Ir", 3.85, -7.69, 3.84], ["Ir", 5.77, -5.78, 3.85], ["Ir", 7.7, -3.86, 3.86], ["Ir", 9.61, -1.93, 3.85], ["Ir", 11.53, -0.04, 3.89], ["Ir", 5.77, -7.7, 5.77], ["Ir", 7.69, -5.75, 5.75], ["Ir", 9.62, -3.85, 5.77], ["Ir", 11.54, -1.94, 5.79], ["Ir", 5.72, -9.6, 7.67], ["Ir", 7.7, -7.65, 7.64], ["Ir", 9.59, -5.73, 7.69], ["Ir", 1.88, -1.91, 0.01], ["Ir", 5.8, 1.99, 0.04], ["Ir", 1.87, -3.89, 1.92], ["Ir", 5.82, 0.02, 1.96], ["Ir", 3.84, -3.9, 3.9], ["Ir", 3.85, -5.79, 5.79], ["Ir", 3.83, -7.68, 7.69], ["Ir", 7.7, -17.31, -1.92]]}, "run_times": ["relaxations with the learned potential PET-MAD, and not DFT, 4 runs (208 atoms): 15 to 32 s each on 4 vCPUs (AMD EPYC, Intel Xeon).", "PBEsol relaxation, in VASP, 4 runs (208 atoms): 1,807 to 3,689 s each on 32 vCPUs (AMD EPYC).", "r²SCAN single point with optical matrix elements, in VASP, 6 runs (208 atoms): 3,081 to 8,062 s each on 32 vCPUs (AMD EPYC, Intel Xeon).", "PBEsol single point with optical matrix elements, in VASP, 6 runs (208 atoms): 2,370 to 6,785 s each on 32 vCPUs (AMD EPYC, Intel Xeon).", "LDA single point with optical matrix elements, in VASP, 6 runs (208 atoms): 1,721 to 6,177 s each on 32 vCPUs (AMD EPYC, Intel Xeon)."]}